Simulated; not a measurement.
{"formula": "NaOs2F11", "space_group": "I4/mcm", "property": "magnetic ground state among collinear orders", "method": {"name": "r²SCAN", "program": "dft", "known_error": "On insulators without a U in our tests, it told rightly whether a magnet has a net moment or is an antiferromagnet in 124 of 135, missed measured ordered moments by 0.4 μB on average, and gave an order to 9 of 22 that really have none. Its competing phases and elements may have used any of our builds. Put on one zero, their energies agreed within 0.13 meV per atom in nine of ten, but about one magnetic run in fifty ended in another state."}, "notes": ["The moments are spins alone, and a site's is that within a sphere whose radius is about 0.4 of its atom's shortest bond. That holds only a third to three quarters of a 4d or 5d ion's spin.", "A label such as F2 counts that element's sites, in the structure's order.", "The values with spin–orbit coupling rest on a further run, with no atom moved and the spins started along c. All the others leave it out.", "With spin–orbit coupling a gap in r²SCAN is usually too narrow, so it needn't be nearer the real one than the gap without.", "The magnetic orders were compared without spin–orbit coupling, which is strong on Os, and can change which is lowest."], "caution": "Some of these results are doubtful; see the notes after them.", "values": {"magnetic_order": "antiferromagnetic", "kind_of_order_is_decided_in_this_method": true, "net_moment_μB_per_formula_unit": 0.0, "site_moments_μB": {"Os": [1.3, -1.3], "F2": [0.14, -0.14], "F3": [0.13, -0.13]}, "with_spin_orbit": {"sizes_of_spin_moments_μB": {"Os": 1.25}}, "without_it_on_the_same_k_points": {"sizes_of_spin_moments_μB": {"Os": 1.3}}, "list_of_orders": [{"order": "the ground state's order (spins opposed in all of the Os–Os pairs at 4.07 Å, half at 4.79 Å and all at 5.71 Å)", "energy_meV_per_magnetic_atom": -25}, {"order": "spins opposed in all of the Os–Os pairs at 4.07 Å, half at 4.79 Å and half at 5.71 Å", "energy_meV_per_magnetic_atom": -25}, {"order": "spins opposed in all of the Os–Os pairs at 4.07 Å, half at 4.79 Å and none at 5.71 Å", "energy_meV_per_magnetic_atom": -25}, {"order": "spins opposed in half of the Os–Os pairs at 4.07 Å, half at 4.79 Å and half at 5.71 Å", "energy_meV_per_magnetic_atom": -12.9}, {"order": "parallel spins", "energy_meV_per_magnetic_atom": 0}]}, "structure": {"cell": {"a": 8.987, "c": 10.455}, "sites": [["Na", "4a", 0, 0, 0.25], ["Os", "8h", 0.159, 0.659, 0], ["F", "4d", 0, 0.5, 0], ["F", "8h", 0.3025, 0.8025, 0], ["F", "32m", 0.0556, 0.2351, 0.3727]], "relaxed_in": "r²SCAN", "starting_structure": "a calculated one from the Alexandria database"}, "ground_state": {"method": "r²SCAN", "program": "dft", "energy_above_hull_meV_per_atom": 23}, "notes_on_the_results": {"notes": ["By their coarse meshes of k-points, the list's energies can be several meV off.", "Spins are opposed in all of the Os–Os pairs at 4.04 Å and in half at 4.78 Å. The spins form alternating (100) layers, 1.6 to 2.9 Å apart. The pairs that F bridges at over 140° are Os–F–Os at 4.04 Å (180°), all opposed.", "This is the lowest state found from 11 collinear starts. The list's distances and energies, per Os, are from rougher runs with fewer k-points, on the structure relaxed from parallel spins. With the two compared states relaxed and with the full k-points, this state lies 27 meV per Os below parallel spins. The list leaves out further states, from −1.3 up.", "Without a U, the gap in r²SCAN of a compound with moments on an open d shell can be several times too narrow."]}}